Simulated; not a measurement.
{"formula": "CsGd2F7", "space_group": "Cmmm", "property": "orbital make-up of the electronic states", "method": {"name": "r²SCAN, with Löwdin's projections of the states", "program": "our DFT code", "known_error": "In our tests on 61 crystals, our DFT code and VASP agreed within 0.05 eV on a centre and 1 point on a share nine times in ten, but another choice of orbitals often changes a share by 10 to 60% of itself, and typically moves a centre by 0.1 eV, or by 0.3 for an early metal's d and 0.7 for a metal's p."}, "notes": ["Our DFT code projects the states on free atoms' orbitals, made orthogonal by Löwdin's method, and our own script averages over energy, so counts and shares are approximate.", "A shell's centre is the mean energy of the middle 80% of its filled states, over all its element's atoms, and its marks are the means around their 10% and 90% points. Its count includes its share of the bonds, so a formally empty shell has one too.", "What a shell has below the lowest energy that is counted, as in the 2s bands of N, O and F, is left out, so its count can be short.", "r²SCAN puts Gd's filled 4f states about 3 eV too high, and its empty ones too low.", "Energies are from the valence-band top, and states are counted down to −12 eV, or −17 for Cs 5p. A shell may have gaps between its marks, so its centre is a mean and needn't be a level. Weight in a distant band can pull a mark far out, and the centre too.", "The shares of the highest filled and the lowest empty state are means over any states that are degenerate with them. Those within 0.3 eV can differ, since a flatter band nearby can outweigh that state.", "The rest of the states lies in shells that aren't named, such as most elements' outer s, or in no orbital, as between the atoms. Most metals' empty p shells aren't projected on, so their neighbours' counts and shares take in part of that weight.", "The empty d shell of Cs isn't projected on, so the other atoms' shares take in part of that weight.", "The d shell of Gd is wide enough to take in part of the neighbours' states, so its weight in the filled states can be too high.", "These states are calculated without spin–orbit coupling, which would split Cs 5p and Gd 4f.", "The remaining notes are on the crystal's structure and ground state.", "The gap of a halide in r²SCAN is typically 25 to 35% too narrow, by our tests.", "r²SCAN can choose the wrong magnetic order, or give one to a crystal that really has none."], "caution": "The crystal's structure or ground state is in some doubt; see the notes after the results.", "structure": {"cell": {"a": 7.139, "b": 11.686, "c": 4.47}, "sites": [["Cs", "2a", 0, 0, 0], ["Gd", "4j", 0, 0.3077, 0.5], ["F", "2c", 0.5, 0, 0.5], ["F", "4i", 0, 0.2949, 0], ["F", "8q", 0.1889, 0.1475, 0.5]], "relaxed_in": "r²SCAN", "starting_structure": "a calculated one, made by putting other elements into a structure from the Materials Project or the Crystallography Open Database and relaxing it with the learned potential PET-OMat"}, "values": {"filled_shells": {"Cs 5p": {"electrons_per_atom": 6.0, "centre_eV": -4.39, "lower_mark_eV": -4.5, "upper_mark_eV": -3.2}, "Gd 5d": {"electrons_per_atom": 0.9, "centre_eV": -2.19, "lower_mark_eV": -3.1, "upper_mark_eV": -1.2}, "Gd 4f": {"electrons_per_atom": 7.1, "centre_eV": -0.6, "lower_mark_eV": -1.6, "upper_mark_eV": -0.2}, "F 2p": {"electrons_per_atom": 5.6, "centre_eV": -1.49, "lower_mark_eV": -2.5, "upper_mark_eV": -0.4}}, "shares_within_0.3_eV_of_the_valence_band_top_percent": {"Gd 4f": 55, "F 2p": 43, "the rest": 1}, "shares_within_0.3_eV_of_the_conduction_band_bottom_percent": {"Gd 4f": 98, "F 2p": 1, "the rest": 1}, "shares_of_the_highest_filled_state_percent": {"F 2p": 60, "Gd 4f": 38, "Gd 5d": 1, "the rest": 1}, "shares_of_the_lowest_empty_state_percent": {"Gd 4f": 99, "the rest": 1}}, "ground_state": {"method": "r²SCAN", "program": "our DFT code", "energy_above_hull_meV_per_atom": 27, "magnetic_order": "antiferromagnetic", "kind_of_order_is_decided_in_this_method": false}, "notes_on_the_results": {"notes": ["The highest energy at which Cs 5p holds most of the states is −4.13 eV, and the next band begins 0.85 eV above that.", "The remaining notes are on the crystal's structure and ground state.", "The magnetic order is undecided, since the lowest states are too close to rank with confidence.", "The gap depends on the order: in r²SCAN and on the same k-points, another state, with a net moment of 14.0 μB per formula unit, has a gap that is 0.11 eV narrower."]}, "run_times": {"this_property": ["Our DFT code, r²SCAN single point with density of states (20 atoms, 5×5×5 k-mesh, 10×10×10 k-mesh for the density of states, spin-polarised): 60 s on 16 vCPUs (AMD EPYC)."]}}